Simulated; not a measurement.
{"formula": "FeGa2Se4", "space_group": "P-42m", "property": "altermagnetism and spin splitting", "method": {"name": "r²SCAN", "program": "dft", "known_error": "Its classing of a given order agreed with a second analysis for all 137 antiferromagnets in our tests, so it is as sure as the calculated order and structure."}, "notes": ["In the calculated order, spins are opposed in half of the Fe–Fe pairs at 5.44 Å and in all at 5.73 Å. The real crystal's pattern can be another.", "The remaining notes are on the crystal's structure and ground state.", "r²SCAN can choose the wrong magnetic order, or give one to a crystal that really has none."], "caution": "The crystal's structure or ground state is in some doubt; see the notes after the results.", "values": {"is_altermagnet": false, "largest_spin_moment_within_a_sphere_μB": 3.31}, "structure": {"cell": {"a": 5.442, "c": 5.73}, "sites": [["Fe", "1a", 0, 0, 0], ["Ga", "2f", 0.5, 0, 0.5], ["Se", "4n", 0.2619, 0.2619, 0.2418]], "relaxed_in": "r²SCAN", "starting_structure": "a calculated one from the Materials Project"}, "ground_state": {"method": "r²SCAN", "program": "dft", "energy_above_hull_meV_per_atom": 3, "magnetic_order": "antiferromagnetic"}, "notes_on_the_results": {"notes": ["It isn't an altermagnet, since a translation takes one spin's atoms to the other's, which makes the two spins' bands the same at every k-point. None of the orders that were searched is one.", "The remaining notes are on the crystal's structure and ground state.", "Without a U, the gap in r²SCAN of a compound with moments on an open d shell can be several times too narrow."]}}